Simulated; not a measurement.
{"series": "V adatoms on faces of Cu", "what_changes": "the face", "about": "These values are gathered from the members' own records, and the series may have further members that aren't given here. A pair of members is compared in the methods that have both. The methods disagree on it if two put it in opposite orders, each by more than any stated margin, and it's otherwise too close to tell if one is within that margin. Signs are counted likewise. A percentage is null where the mean size is within the margin. Agreement between methods doesn't show that they're right.", "quantities": [{"quantity": "barrier for hopping, in the easiest direction, in eV", "methods_and_checks": ["Plane-wave PAW in the DFT code. Sites and paths were searched on a learned potential that was corrected to each member's first method, and were converged in every semilocal one, while any hybrid's values are single points. A barrier for hopping is the highest saddle on the lowest route that was found from the adatom's lowest site to a copy of it, less that site's energy. On flat faces, mostly of metals, r²SCAN+rVV10's barriers have a median error of 26% against 87 measurements, which misses our mark of 20%."], "members": [{"member": "Cu(100)", "r²SCAN+rVV10": 0.429, "PBEsol": 0.53, "RPBE": 0.452}, {"member": "Cu(110)", "note": "Its own record lists a doubt, and the adatom is only metastable on the surface. A rearranged structure has an adsorption energy of -3.71 eV in r²SCAN+rVV10.", "r²SCAN+rVV10": 0.16, "PBEsol": 0.179, "RPBE": 0.158}, {"member": "Cu(111)", "r²SCAN+rVV10": 0.037, "PBEsol": 0.02, "RPBE": 0.026}], "agreement": {"margin": 0.02, "all methods": {"on_each_member's_sign": {"agree": 2, "disagree": 0, "too_close_to_tell": 1}, "on_each_pair's_order": {"agree": 3, "disagree": 0}}, "PBEsol against r²SCAN+rVV10": {"on_each_member's_sign": {"agree": 2, "disagree": 0, "too_close_to_tell": 1}, "on_each_pair's_order": {"agree": 3, "disagree": 0}, "mean_difference": 0.0343, "mean_absolute_difference_as_percent_of_the_mean_size": 21.9, "mean_absolute_difference_in_changes_between_members_as_percent_of_their_mean_size": 30.1}, "RPBE against r²SCAN+rVV10": {"on_each_member's_sign": {"agree": 3, "disagree": 0}, "on_each_pair's_order": {"agree": 3, "disagree": 0}, "mean_difference": 0.00333, "mean_absolute_difference_as_percent_of_the_mean_size": 5.8, "mean_absolute_difference_in_changes_between_members_as_percent_of_their_mean_size": 8.7}}}, {"quantity": "barrier for exchange with a surface atom, in eV", "methods_and_checks": ["Plane-wave PAW in the DFT code. Sites and paths were searched on a learned potential that was corrected to each member's first method, and were converged in every semilocal one, while any hybrid's values are single points. In an exchange the adatom takes a surface atom's place, and that atom becomes the adatom. On flat faces, mostly of metals, r²SCAN+rVV10's barriers have a median error of 26% against 87 measurements, which misses our mark of 20%."], "members": [{"member": "Cu(100)", "r²SCAN+rVV10": 0.958, "PBEsol": 0.882, "RPBE": 0.714}, {"member": "Cu(110)", "note": "Its own record lists a doubt, and the adatom is only metastable on the surface. A rearranged structure has an adsorption energy of -3.71 eV in r²SCAN+rVV10.", "r²SCAN+rVV10": 0.24, "PBEsol": 0.254, "RPBE": 0.207}], "agreement": {"margin": 0.02, "all methods": {"on_each_member's_sign": {"agree": 2, "disagree": 0}, "on_each_pair's_order": {"agree": 1, "disagree": 0}}, "PBEsol against r²SCAN+rVV10": {"on_each_member's_sign": {"agree": 2, "disagree": 0}, "on_each_pair's_order": {"agree": 1, "disagree": 0}, "mean_difference": -0.031, "mean_absolute_difference_as_percent_of_the_mean_size": 7.5, "mean_absolute_difference_in_changes_between_members_as_percent_of_their_mean_size": 12.5}, "RPBE against r²SCAN+rVV10": {"on_each_member's_sign": {"agree": 2, "disagree": 0}, "on_each_pair's_order": {"agree": 1, "disagree": 0}, "mean_difference": -0.139, "mean_absolute_difference_as_percent_of_the_mean_size": 23.1, "mean_absolute_difference_in_changes_between_members_as_percent_of_their_mean_size": 29.4}}}, {"quantity": "adsorption energy, in eV", "methods_and_checks": ["Plane-wave PAW in the DFT code. Sites and paths were searched on a learned potential that was corrected to each member's first method, and were converged in every semilocal one, while any hybrid's values are single points. An adsorption energy is from the clean slab and the free atom, and is negative where the atom binds. Against 26 measured adsorption energies of metal atoms, nearly all on metals, r²SCAN+rVV10's median error is 26% (0.53 eV; always guessing the measured median gives 15%), and it binds too strongly in 21. That misses our mark of 10%."], "members": [{"member": "Cu(100)", "r²SCAN+rVV10": -3.099, "PBEsol": -3.531, "RPBE": -2.657}, {"member": "Cu(110)", "note": "Its own record lists a doubt, and the adatom is only metastable on the surface. A rearranged structure has an adsorption energy of -3.71 eV in r²SCAN+rVV10.", "r²SCAN+rVV10": -3.486, "PBEsol": -3.989, "RPBE": -3.072}, {"member": "Cu(111)", "r²SCAN+rVV10": -2.98, "PBEsol": -3.286, "RPBE": -2.513}], "agreement": {"margin": 0.02, "all methods": {"on_each_member's_sign": {"agree": 3, "disagree": 0}, "on_each_pair's_order": {"agree": 3, "disagree": 0}}, "PBEsol against r²SCAN+rVV10": {"on_each_member's_sign": {"agree": 3, "disagree": 0}, "on_each_pair's_order": {"agree": 3, "disagree": 0}, "mean_difference": -0.414, "mean_absolute_difference_as_percent_of_the_mean_size": 13.0, "mean_absolute_difference_in_changes_between_members_as_percent_of_their_mean_size": 38.9}, "RPBE against r²SCAN+rVV10": {"on_each_member's_sign": {"agree": 3, "disagree": 0}, "on_each_pair's_order": {"agree": 3, "disagree": 0}, "mean_difference": 0.441, "mean_absolute_difference_as_percent_of_the_mean_size": 13.8, "mean_absolute_difference_in_changes_between_members_as_percent_of_their_mean_size": 10.5}}}]}